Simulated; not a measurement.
{"formula": "Ta4AlC3", "space_group": "P6_3/mmc", "property": "the elastic constants, and the bulk, shear and Young's moduli", "method": {"name": "small strains, starting from the crystal as relaxed in PBE", "program": "our DFT code", "run_in": "PBE", "as_run": ["Our DFT code strained the relaxed crystal, in PBE."], "in_general": "The cell is strained slightly along each independent direction, its atoms are relaxed, and the elastic constants are read from the stresses, in the ground state's own method and magnetic order. The moduli are Hill's means for a dense polycrystal at 0 K. They say how a perfect crystal gives at first, and nothing of when it yields or breaks. Our DFT code, VASP or ABINIT gives the forces and stresses, and our own scripts fit the constants to them. Outside our DFT code they also relax the atoms, and they correct VASP's stress for its cutoff.", "caveats": ["Two forms have this group. This is β, with some Ta in trigonal prisms of C, and α is calculated apart."]}, "notes": ["Our DFT code strained the relaxed crystal, in PBE."], "values": {"bulk_modulus_in_GPa": 238, "shear_modulus_in_GPa": 149, "Young's_modulus_in_GPa": 369}, "structure": {"cell": {"a": 3.103, "c": 24.674}, "sites": [["Ta", "4f", "1/3", "2/3", 0.0547], ["Ta", "4f", "1/3", "2/3", 0.6591], ["Al", "2c", "1/3", "2/3", 0.25], ["C", "2a", 0, 0, 0], ["C", "4e", 0, 0, 0.1102]], "relaxed_in": "PBE", "starting_structure": "a calculated one from the Materials Project"}, "notes_on_the_results": {"notes": ["Elastic constants in GPa (atoms relaxed under strains of about 2%, x along a and y in the plane of a and b): C₁₁ = 454, C₁₂ = 130, C₁₃ = 139, C₃₃ = 415, C₄₄ = 140.", "A polycrystal, by Hill's mean: bulk modulus 238 GPa, shear modulus 149 GPa, Young's modulus 369 GPa, Poisson's ratio 0.24."]}, "run_times": {"this_calculation": ["Our DFT code, PBE relaxation in a fixed cell for the elastic constants, 4 runs (16 atoms, 1,452 k-points): from 17 s to 1.9 min (both of those: 5 steps) on 16 vCPUs, summing to 3.5 min."]}}